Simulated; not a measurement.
{"formula": "NaBa4B3N6", "space_group": "Im-3m", "property": "refractive index and optical absorption", "method": {"name": "r²SCAN by independent particles, moved to HSE06's gap, without excitons, local fields, phonons or spin–orbit coupling", "program": "dft", "known_error": "In our tests on 54 crystals with direct gaps over 1.2 eV, it missed the refractive index measured below the gap by 3% on average, while Abbe numbers were about a quarter too high, and absorption near the edge was often only half the measured."}, "notes": ["The onsets share the error of HSE06's gap. In our tests on 150 semiconductors to which it gave 1 to 4 eV, HSE06 missed the measured gap by 0.3 eV on average, and was up to about 1 eV too narrow in ionic ones.", "The remaining notes are on the crystal's structure and ground state.", "The gap in r²SCAN is typically 20 to 30% too narrow, by our tests."], "caution": "Some of these results are doubtful; see the notes after them.", "structure": {"cell": {"a": 7.913}, "sites": [["Na", "2a", 0, 0, 0], ["Ba", "8c", 0.25, 0.25, 0.25], ["B", "6b", 0, 0.5, 0.5], ["N", "12e", 0.3297, 0, 0]], "relaxed_in": "r²SCAN", "starting_structure": "a measured one from the Crystallography Open Database"}, "values": {"refractive_index_at_long_wavelengths": 2.0, "electronic_permittivity": 4.01, "refractive_index_at_589_nm": 2.06, "abbe_number": 22, "onset_of_direct_absorption_at_1_per_μm_eV": 3.77, "onset_above_band_gap_eV": 0.56, "onset_of_direct_absorption_at_10_per_μm_eV": 4.04, "direct_absorption_at_589_nm_per_μm": 0, "efficiency_of_an_ideal_solar_cell_0.5_μm_thick_by_direct_absorption_percent": 0.3}, "ground_state": {"method": "r²SCAN", "program": "dft", "energy_above_hull_meV_per_atom": 0, "magnetic_order": "none"}, "notes_on_the_results": {"notes": ["Every transition is moved up by 0.75 eV, which makes the least direct gap 3.73 eV, as in HSE06. The band gap in HSE06 is 3.21 eV, and without phonons nothing is absorbed between the two.", "The transition across r²SCAN's least direct gap, at H, is forbidden or nearly so: its Kane energy 2|p|²/m is under 0.01 eV. The first transition at that point whose mean Kane energy is 1 eV or more lies 0.05 eV higher.", "Up to 11 eV, the mean ε₂, smoothed, has a peak of 9.3 at 8.6 eV.", "Spin–orbit coupling, which is left out, narrows the band gap by 0.07 eV, and may move the onsets by as much."]}, "run_times": {"this_property": ["HSE06 single point (14 atoms, 32 k-points): 12 s on 16 vCPUs (AMD EPYC).", "r²SCAN single point with independent-particle optics, 2 runs (14 atoms, 4×4×4 k-mesh): 8 s (1 k-point for the optics, 45 empty bands) and 91 s (70 empty bands) on 4 vCPUs (AMD EPYC).", "Together these used 9.8 vCPU-minutes."]}}